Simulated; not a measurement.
{"formula": "CsPbFe2Br8", "space_group": "Cm", "property": "Bader charges", "method": {"name": "r²SCAN+U+rVV10 (U = 2.5 eV on Fe), with Bader's analysis of the density", "program": "our DFT code", "known_error": "In our tests on over 100 crystals, our DFT code's and VASP's mean charges of an element differed by 0.01 e in the median, and by about 0.3 e at most, in perchlorates, where our DFT code's match a calculation with all the electrons."}, "notes": ["Sites are numbered by element in the order of the structure's list, and are given only where an element's atoms differ by 0.05 e or more.", "A Bader charge is not an oxidation state: in a salt it's usually smaller, and in an alloy it also counts how the atoms share the space.", "Our own script averages the atoms' charges, and gives any maximum of the density on a bond between two like atoms of a non-metal or metalloid to those atoms.", "The values leave out spin–orbit coupling.", "The remaining notes are on the crystal's structure and ground state.", "In our tests on five chlorides and bromides, the gap in r²SCAN with a U was up to 1.5 eV too narrow.", "r²SCAN+U+rVV10 can choose the wrong magnetic order, or give one to a crystal that really has none.", "With a U, an order of the d orbitals can distort a crystal far more than it really does."], "values": {"mean_charges_e": {"Cs": 0.88, "Pb": 1.21, "Fe": 1.31, "Br": -0.59}, "charges_of_unlike_sites_e": {"Fe1": 1.2, "Fe2": 1.42, "Br1": -0.6, "Br2": -0.67, "Br3": -0.55, "Br4": -0.53, "Br5": -0.62, "Br6": -0.56}, "mean_basin_volumes_Å3": {"Cs": 40.2, "Pb": 26.0, "Fe": 13.7, "Br": 39.8}}, "structure": {"cell": {"a": 10.799, "b": 7.667, "c": 10.599, "beta": 99.45}, "sites": [["Cs", "2a", 0, 0, 0], ["Pb", "2a", 0.0067, 0, 0.5261], ["Fe", "2a", 0.3921, 0, 0.7312], ["Fe", "2a", 0.5804, 0, 0.2816], ["Br", "2a", 0.2726, 0, 0.5128], ["Br", "2a", 0.3276, 0, 0.9364], ["Br", "2a", 0.6744, 0, 0.0982], ["Br", "2a", 0.7107, 0, 0.4822], ["Br", "4b", 0.0488, 0.2562, 0.7295], ["Br", "4b", 0.4496, 0.2486, 0.2791]], "relaxed_in": "r²SCAN+U+rVV10 (U = 2.5 eV on Fe)", "starting_structure": "a calculated one from the Alexandria database"}, "ground_state": {"method": "r²SCAN+U+rVV10", "program": "our DFT code", "energy_above_hull_meV_per_atom": 74, "magnetic_order": "antiferromagnetic"}, "notes_on_the_results": {"notes": ["The basins leave out 5% of the cell, where the density is under 0.001 electrons per bohr³.", "The remaining notes are on the crystal's structure and ground state.", "The crystal's relaxation began in space group C2/m with 12 atoms in the primitive cell, and didn't keep that symmetry."]}, "run_times": {"this_property": ["Our DFT code, r²SCAN+U+rVV10 single point with Bader charges (24 atoms, 64 k-points, spin-polarised): 4.8 min on 16 vCPUs (Intel Xeon)."]}}